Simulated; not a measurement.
{"formula": "TiBr2", "space_group": "P-3m1", "property": "relaxed structure and ground state", "method": {"name": "MS2", "program": "VASP 6.6.1", "in_general": "The crystal is relaxed with density functional theory in VASP, a plane-wave PAW code, using MS2, a meta-GGA functional, with spin. DFT starts from a learned potential's guess (PET-MAD or PET-OMat) where that lies near the starting structure, and from the starting structure too where the guess goes far. A few collinear magnetic orders are tried wherever a moment survives, and the relaxation keeps the starting symmetry unless such an order lowers it. All this is at 0 K, for perfectly ordered crystals, without zero-point energy, spin–orbit coupling, a Hubbard U or long-range dispersion forces. VASP gives the energies, forces and stresses, and our own optimiser moves the atoms and the cell, with the stress corrected for the finite cutoff. In our tests, runs on one structure settled in states up to 0.17 eV per atom apart, and volumes were up to 8% too small."}, "caution": "Some of these results are doubtful; see the notes after them.", "values": {"volume_Å3_per_atom": 28.72, "density_g_per_cm3": 4.0, "formation_energy_eV_per_atom": -1.306, "band_gap_eV": 1.3, "least_direct_gap_eV": 1.48, "magnetic_order": "antiferromagnetic", "net_spin_moment_μB_per_formula_unit": 0.0, "largest_atomic_spin_moment_μB": 1.56}, "structure": {"cell": {"a": 3.864, "c": 6.661}, "sites": [["Ti", "1a", 0, 0, 0], ["Br", "2d", "1/3", "2/3", 0.2273]], "relaxed_in": "MS2", "starting_structure": "a calculated one from the Materials Project", "before_relaxation": {"space_group": "P-3m1", "cell": {"a": 3.881, "c": 6.424}, "sites": [["Ti", "1a", 0, 0, 0], ["Br", "2d", "1/3", "2/3", 0.2349]]}}, "measured": ["Measured at an unlisted temperature: a = 3.629 Å and c = 6.492 Å (Ehrlich et al., Zeitschrift für anorganische und allgemeine Chemie 312, 80, 1961; COD 1535971). The relaxed volume is 16.3% larger. Only the cell is compared, since that entry's coordinates are uncertain."], "notes_on_the_results": {"notes": ["Relaxed TiBr₂: space group P-3m1, 3 atoms in the primitive cell, 28.72 Å³ per atom, 4.00 g/cm³", "Neighbours: Ti has 6 Br at 2.70 Å [TiBr₆ octahedron]. Br has 3 Ti at 2.70 Å. The shortest Ti–Ti distance is 3.86 Å.", "The strongest bonds, judged by their lengths, form layers, and the shortest contact between those is Br–Br at 4.26 Å.", "DFT ends in this structure both from the starting structure and from a learned potential's guess.", "Formation energy: −1.306 eV per atom, from hcp Ti (space group P6_3/mmc) and solid Br₂ (space group Cmce).", "Magnetism: undecided, since the states that were compared may fill their orbitals differently. The results here are for the one that ends lowest, which is antiferromagnetic, with no net moment. Spins are opposed in 2/3 of the Ti–Ti pairs at 3.86 Å. The spins form alternating (011) layers, 3.0 Å apart. The moments within atomic spheres, whose radii are about 0.4 of each atom's shortest bond and so grow with it, are Ti ±1.56 μB.", "This is the lowest state found from seven collinear starts. On the structure relaxed from parallel spins, rougher runs with fewer k-points give the states these energies in meV per Ti, by the share of Ti–Ti pairs that are opposed: this order (2/3 at 3.91 Å, all at 6.65 Å and 2/3 at 6.77 Å), −28; 2/3 at 3.91 Å, none at 6.65 Å and 2/3 at 6.77 Å, −27; 2/3 at 3.91 Å, all at 6.65 Å and 1/3 at 6.77 Å, −26; 2/3 at 3.91 Å, none at 6.65 Å and 1/3 at 6.77 Å, −25; parallel, 0. With each relaxed and with the full k-points, this state lies 32 meV per Ti below parallel spins. The list leaves out further states, from +0.2 up.", "This order drops a symmetry axis through the Ti ions, whose partly filled d level can then take a filling of its orbitals that parallel spins may have missed. So its difference from parallel spins may not be a coupling of the spins and isn't counted as one, and the order is in doubt.", "This order strains the crystal by up to 0.3%, which is averaged out in the structure above.", "Band gap (MS2): 1.30 eV, indirect. The least direct gap is 1.48 eV. That is in the zone of the magnetic cell, which is twice as large as the crystal's primitive cell and folds its bands."], "on_the_method": {"caveats": ["This order drops a symmetry axis through the Ti ions, whose partly filled d level can then take a filling of its orbitals that parallel spins may have missed. So its difference from parallel spins may not be a coupling of the spins and isn't counted as one, and the order is in doubt."]}}, "run_times": {"this_calculation": ["VASP, MS2 single point, 12 runs (light settings): from 25 s (3 atoms, 75 k-points) to 8.7 min (12 atoms, 48 k-points, spin-polarised) on 4 vCPUs, summing to 28 min.", "The learned potential PET-OMat, finite-difference Hessian to precondition DFT's relaxation, 6 runs: from 11 s to 14 s (both of those: 3 atoms) on 4 vCPUs (AMD EPYC), summing to 71 s.", "VASP, MS2 relaxation, with its SCF unconverged (3 atoms, 375 k-points, spin-polarised): 37 min on 16 vCPUs (AMD EPYC).", "VASP, check of an input that wasn't run, unfinished: 2 s on 16 vCPUs (AMD EPYC).", "VASP, MS2 relaxation, 4 runs (spin-polarised): from 4.2 min (6 atoms, 24 k-points, 5 steps) to 20 min (3 atoms, 375 k-points, 10 steps) on 16 vCPUs (AMD EPYC), summing to 40 min.", "VASP, MS2 relaxation, 2 runs (3 atoms, spin-polarised): 1.7 min (48 k-points, 4 steps) and 4.2 min (75 k-points, 3 steps) on 4 vCPUs (AMD EPYC).", "VASP, MS2 single point with band energies (6 atoms, 135 k-points, bands at 147 k-points, spin-polarised): 9.1 min on 16 vCPUs (AMD EPYC).", "Together these used 25 vCPU-hours."]}}